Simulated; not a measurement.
{"reaction": "BH3(NH3) → BH3 + NH3", "what": "Loss of NH3 from amminetrihydridoboron as a neutral molecule, in the gas", "ligands": {"NH3": "ammine"}, "about": "Each species is calculated as one uncharged molecule in vacuum, in its lowest form found, whatever its form in a real solid, liquid or vapour. Molecules are chosen to fill series, and some have never been made.", "series": ["Loss of NH3 from MH3(NH3) as a neutral molecule, in the gas", "Loss of L from BH3L as a neutral molecule, in the gas", "Loss of NH3 from B(NH3)Z3 as a neutral molecule, in the gas"], "method": {"program": "The DFT code, in Gaussian basis sets, with all electrons and scalar relativity (X2C).", "structures": "Shapes, conformers and spins were searched with the learned potential OrbMol-v2. The lowest few of each spin were then relaxed in PBE0-D3(BJ), which also gave the harmonic vibrations. That used x2c-TZVPPall on C and H, and the energies' basis on other atoms.", "energies": "Single points on those structures, each with a search for lower electronic states, in x2c-TZVPPall (quadruple zeta from K on) with added diffuse functions, and with no counterpoise correction. Open shells are unrestricted, and so is a singlet where that lowers it. Each species has the spin that is lowest in ωB97M-V, which is the main method. ωB97M(2) is a double hybrid.", "CCSD(T)": "On restricted Hartree–Fock orbitals, in x2c-TZVPPall, plus MP2's change on going to x2c-QZVPPall with added diffuse functions. Hf to Hg instead have cc-pwCVTZ-PP and cc-pwCVQZ-PP, with core potentials. The valence is correlated, with any shells just under it, and the rest is frozen. It isn't extrapolated to a complete basis.", "thermal_terms": "An ideal gas at 1 bar, of rigid rotors with PBE0-D3(BJ)'s unscaled harmonic vibrations. The entropy of modes under about 100 cm⁻¹ is damped by Grimme's formula. Only one conformer counts, so entropies and free energies of floppy molecules are rough. All the methods share these terms, and the spin–orbit shift.", "charges_and_bond_orders": "Intrinsic charges and spin populations come from the DFT code's own form of intrinsic atomic orbitals, and bond orders are Wiberg–Mayer indices in similar orbitals.", "spin_orbit_coupling": "Only degenerate radicals' first-order lowering is counted, from their PBE0 orbitals, or for a free atom from the DFT code's built-in PBE atom."}, "check_against_measurements": "On 25 measured binding enthalpies of neutral ligands (mostly CO on transition metals, and amines and ethers on group 13), ωB97M-V is off by a mean of 13 kJ/mol (12%), and misses the marks that were set beforehand. Its changes between like molecules are 52% off, and 23 of the 27 clear ones have the right sign. The other methods' mean errors are PBE0-D3(BJ) 14% (a miss), r²SCAN-D4 17% (a miss), ωB97M(2) 27% (a miss), CCSD(T) 9.9% on 18. CCSD(T)'s leaves out 2 cases with a free Cu atom or opposed spins, withheld by a rule made after this check showed that such values can be far off.", "check_of_the_search": "Of 139 random reactions that were searched again, with 2.5 times the effort and other random starts, 0 of 263 species and 2 of 32 saddles came out over 4 kJ/mol lower. The largest fall in a barrier was 41 kJ/mol (13%). The reaction enthalpies moved by a mean of 0.1 kJ/mol (0.04%). That leaves out 1 whose repeat hadn't ended.", "products_less_reactants": {"enthalpy_at_298_K_kJ_per_mol": {"ωB97M-V": 117.4, "PBE0-D3(BJ)": 131.4, "r²SCAN-D4": 127.0, "ωB97M(2)": 118.4, "CCSD(T)": 113.7}, "agreement": "The 5 values agree on its sign. They span 18 kJ/mol, or 15% of ωB97M-V's.", "its_parts_kJ_per_mol": {"ωB97M-V electronic energy": 134.5, "spin–orbit shift": 0.0, "PBE0-D3(BJ) zero-point energy": -24.7, "heating to 298 K": 7.6}, "PBE0-D3(BJ)_entropy_at_298_K_J_per_mol_K": 141, "ωB97M-V_Gibbs_energy_at_1_bar_kJ_per_mol": {"298 K": 75, "500 K": 46, "700 K": 17}, "D3(BJ)_dispersion's_part_of_PBE0's_value_kJ_per_mol": 4.0}, "the_broken_bond_in_PBE0-D3(BJ)": {"ligand": "NH3", "distances_Å": {"B–N": 1.637}, "bond_order": 0.74, "relaxed_force_constant_N_per_m": 195, "ligand's_intrinsic_charge_e": 0.44, "ligand's_Bader_charge_e": 0.08, "electronic_energy_to_part_the_unrelaxed_fragments_kJ_per_mol": 205, "their_relaxation_afterwards_kJ_per_mol": {"the rest": -57, "the ligand": 0}}, "ceilings_on_the_rate": {"method": "A rough ceiling, as no path was searched: the equilibrium constant, times the rate at which the two products would rejoin if every collision of hard spheres 5 Å across did so, and at most kT/h. A barrier to rejoining, a change of spin or the need to line up makes the real rate lower, perhaps by powers of ten. It's the forward rate alone, in the high-pressure limit, so a small molecule at a reactor's pressure can be far slower, and a surface far faster. The rates aren't checked against measurements, and an error of 10 kJ/mol changes one 8-fold at 300 °C. The methods share their entropies, whose error can be tenfold too, and isn't in the spread.", "200 °C": {"log10_of_the_rate_per_s": {"ωB97M-V": 4.6, "PBE0-D3(BJ)": 3.1, "r²SCAN-D4": 3.5, "ωB97M(2)": 4.5, "CCSD(T)": 5.0}, "spread_across_methods_in_powers_of_ten": 2.0, "in_ωB97M-V": {"set_by": "the products' parting", "ΔH_kJ_per_mol": 119, "log10_of_the_prefactor_of_exp(−ΔH/RT)_per_s": 17.7}}, "300 °C": {"log10_of_the_rate_per_s": {"ωB97M-V": 6.8, "PBE0-D3(BJ)": 5.6, "r²SCAN-D4": 6.0, "ωB97M(2)": 6.8, "CCSD(T)": 7.2}, "spread_across_methods_in_powers_of_ten": 1.6, "in_ωB97M-V": {"set_by": "the products' parting", "ΔH_kJ_per_mol": 119, "log10_of_the_prefactor_of_exp(−ΔH/RT)_per_s": 17.6}}, "400 °C": {"log10_of_the_rate_per_s": {"ωB97M-V": 8.4, "PBE0-D3(BJ)": 7.3, "r²SCAN-D4": 7.7, "ωB97M(2)": 8.3, "CCSD(T)": 8.7}, "spread_across_methods_in_powers_of_ten": 1.4, "in_ωB97M-V": {"set_by": "the products' parting", "ΔH_kJ_per_mol": 118, "log10_of_the_prefactor_of_exp(−ΔH/RT)_per_s": 17.6}}}, "species": [{"species": "BH3(NH3)", "name": "amminetrihydridoboron", "formula": "H6BN", "spin": "singlet", "starts_relaxed": {"by the learned potential": 32, "by DFT, until clearly higher": 3}, "in_PBE0-D3(BJ)": {"bonds_to_the_centre": [{"ligand": "H", "count": 3, "distances_Å": {"B–H": 1.212}, "bond_order": 0.98, "relaxed_force_constant_N_per_m": 332, "ligand's_intrinsic_charge_e": -0.01}, {"ligand": "NH3", "count": 1, "distances_Å": {"B–N": 1.637}, "bond_order": 0.74, "relaxed_force_constant_N_per_m": 195, "ligand's_intrinsic_charge_e": 0.44}], "angles_degrees": {"H–B–H": [113], "H–B–N": [105]}, "centre's_charge_e": {"intrinsic": -0.4, "Bader": 1.84}, "dipole_moment_D": 5.32, "highest_filled_level_eV": -7.8, "orbital_gap_eV": 6.99, "zero_point_energy_kJ_per_mol": 183.9, "entropy_at_298_K_J_per_mol_K": 239, "strongest_harmonic_infrared_bands_[cm⁻¹,km/mol]": [[1184, 123], [1329, 118], [2437, 56], [2499, 494], [3605, 76]], "atoms_Å": "B 0.000 0.000 0.000; H 0.160 -1.145 0.361; H -1.125 0.228 -0.389; H 0.406 0.816 0.798; N 0.956 0.174 -1.318; H 0.886 1.112 -1.695; H 1.927 0.001 -1.087; H 0.687 -0.476 -2.048"}}, {"species": "BH3", "name": "borane", "formula": "H3B", "spin": "singlet", "starts_relaxed": {"by the learned potential": 16, "by DFT, until clearly higher": 3}, "in_PBE0-D3(BJ)": {"bonds_to_the_centre": [{"ligand": "H", "count": 3, "distances_Å": {"B–H": 1.193}, "bond_order": 1.0, "relaxed_force_constant_N_per_m": 381, "ligand's_intrinsic_charge_e": 0.03}], "angles_degrees": {"H–B–H": [120]}, "centre's_charge_e": {"intrinsic": -0.08, "Bader": 1.89}, "dipole_moment_D": 0.0, "highest_filled_level_eV": -9.92, "orbital_gap_eV": 7.94, "zero_point_energy_kJ_per_mol": 68.6, "entropy_at_298_K_J_per_mol_K": 188, "strongest_harmonic_infrared_bands_[cm⁻¹,km/mol]": [[1148, 78], [1192, 23], [2695, 246]], "atoms_Å": "B 0.000 0.000 0.000; H 0.316 -0.720 -0.897; H -0.012 1.182 -0.160; H -0.305 -0.462 1.056"}}, {"species": "NH3", "name": "ammonia", "formula": "H3N", "smiles": "N", "spin": "singlet"}], "run_times": ["search over shapes, conformers and spins, with the learned potential OrbMol-v2, 3 runs (4 to 8 atoms): 11 to 26 s each on 4 vCPUs (AMD EPYC, Intel Xeon).", "PBE0-D3(BJ) relaxations and vibrations, in the DFT code, 3 runs (4 to 8 atoms): 7 to 37 s each on 4 vCPUs (AMD EPYC).", "single points in four functionals, with PBE0's charges and bond orders, in the DFT code, 3 runs (4 to 8 atoms): 12 to 32 s each on 4 vCPUs (AMD EPYC).", "CCSD(T) in a triple-zeta basis, and MP2 in a quadruple-zeta one, in the DFT code, 3 runs (4 to 8 atoms): 3 to 16 s each on 4 vCPUs (AMD EPYC).", "PBE0-D3(BJ) single points of the two unrelaxed fragments, in the DFT code (4 atoms): 6 s on 4 vCPUs (AMD EPYC)."]}